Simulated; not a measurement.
{"formula": "C4H10Cl3N2O2U", "space_group": "P-1", "property": "orbital make-up of the electronic states", "method": {"name": "r²SCAN+rVV10, with Löwdin's projections of the states", "program": "our DFT code", "known_error": "In our tests on 61 crystals, our DFT code and VASP agreed within 0.05 eV on a centre and 1 point on a share nine times in ten, but another choice of orbitals often changes a share by 10 to 60% of itself, and typically moves a centre by 0.1 eV, or by 0.3 for an early metal's d and 0.7 for a metal's p."}, "notes": ["Our DFT code projects the states on free atoms' orbitals, made orthogonal by Löwdin's method, and our own script averages over energy, so counts and shares are approximate.", "A shell's centre is the mean energy of the middle 80% of its filled states, over all its element's atoms, and its marks are the means around their 10% and 90% points. Its count includes its share of the bonds, so a formally empty shell has one too.", "Energies are from the valence-band top, and states are counted down to −12 eV. A shell may have gaps between its marks, so its centre is a mean and needn't be a level. Weight in a distant band can pull a mark far out, and the centre too.", "In reality the 5f states of U are much changed by spin–orbit coupling and by correlation, which are left out, so their figures are only a rough guide.", "The shares of the highest filled and the lowest empty state are means over any states that are degenerate with them. Those within 0.3 eV can differ, since a flatter band nearby can outweigh that state.", "The rest of the states lies in shells that aren't named, such as most elements' outer s, or in no orbital, as between the atoms. Most metals' empty p shells aren't projected on, so their neighbours' counts and shares take in part of that weight.", "The d shell of U is wide enough to take in part of the neighbours' states, so its weight in the filled states can be too high.", "The remaining notes are on the crystal's structure and ground state.", "A partly filled 5f shell has several states in r²SCAN, and a calculation can end in one that is up to 0.1 eV per atom above the lowest, with another gap and another ranking of the magnetic orders.", "The ground state's moments on uranium are the spins alone, without the orbital moments that spin–orbit coupling brings. The real moments on uranium, and their order, may be quite different, or they may vanish.", "r²SCAN puts the filled 5f levels of uranium too high and the empty ones too low, so the real gap may be much wider than r²SCAN's.", "With spin–orbit coupling a gap in r²SCAN+rVV10 is usually too narrow, so it needn't be nearer the real one than the gap without.", "r²SCAN+rVV10 can choose the wrong magnetic order, or give one to a crystal that really has none."], "caution": "Some of these results are doubtful; see the notes after them.", "values": {"filled_shells": {"N 2p": {"electrons_per_atom": 3.5, "centre_eV": -6.17, "lower_mark_eV": -8.3, "upper_mark_eV": -5.1}, "H 1s": {"electrons_per_atom": 0.5, "centre_eV": -8.68, "lower_mark_eV": -10.9, "upper_mark_eV": -5.6}, "U 6d": {"electrons_per_atom": 1.3, "centre_eV": -5.95, "lower_mark_eV": -8.4, "upper_mark_eV": -4.4}, "U 5f": {"electrons_per_atom": 3.2, "centre_eV": -0.13, "lower_mark_eV": -2.6, "upper_mark_eV": 0.0}, "C 2p": {"electrons_per_atom": 2.7, "centre_eV": -7.83, "lower_mark_eV": -9.8, "upper_mark_eV": -5.3}, "O 2p": {"electrons_per_atom": 4.9, "centre_eV": -7.55, "lower_mark_eV": -10.9, "upper_mark_eV": -4.9}, "Cl 3p": {"electrons_per_atom": 5.5, "centre_eV": -4.58, "lower_mark_eV": -5.6, "upper_mark_eV": -3.9}}, "shares_within_0.3_eV_of_the_valence_band_top_percent": {"U 5f": 95, "Cl 3p": 2, "C 2p": 1, "U 6d": 1}, "shares_within_0.3_eV_of_the_conduction_band_bottom_percent": {"U 5f": 85, "U 6d": 6, "C 2p": 3, "Cl 3p": 2, "H 1s": 1, "N 2p": 1, "the rest": 2}, "shares_of_the_highest_filled_state_percent": {"U 5f": 94, "Cl 3p": 2, "U 6d": 1, "C 2p": 1, "O 2p": 1, "the rest": 1}, "shares_of_the_lowest_empty_state_percent": {"U 5f": 72, "U 6d": 14, "C 2p": 4, "H 1s": 2, "Cl 3p": 2, "N 2p": 2, "the rest": 4}}, "structure": {"cell": {"a": 6.954, "b": 8.619, "c": 10.305, "alpha": 110.54, "beta": 104.11, "gamma": 92.89}, "sites": [["N", "2i", 0.1465, 0.3073, 0.4594], ["N", "2i", 0.3558, 0.0459, 0.2051], ["H", "2i", 0.0949, 0.3416, 0.2955], ["H", "2i", 0.1307, 0.4896, 0.2431], ["H", "2i", 0.0911, 0.1048, 0.6502], ["H", "2i", 0.2505, 0.0017, 0.5446], ["H", "2i", 0.2654, 0.6776, 0.6721], ["H", "2i", 0.3899, 0.6378, 0.535], ["H", "2i", 0.3514, 0.1828, 0.7041], ["H", "2i", 0.4392, 0.1367, 0.9667], ["H", "2i", 0.4774, 0.3279, 0.0104], ["H", "2i", 0.4792, 0.5725, 0.6828], ["U", "2i", 0.1221, 0.7739, 0.043], ["C", "2i", 0.1802, 0.2262, 0.5281], ["C", "2i", 0.2203, 0.1225, 0.6119], ["C", "2i", 0.4112, 0.6696, 0.6503], ["C", "2i", 0.4604, 0.172, 0.2697], ["O", "2i", 0.0794, 0.3698, 0.2091], ["O", "2i", 0.4526, 0.7682, -0.0072], ["Cl", "2i", 0.1406, 0.9885, 0.8768], ["Cl", "2i", 0.213, 0.4359, 0.9491], ["Cl", "2i", 0.2627, 0.7435, 0.3091]], "relaxed_in": "r²SCAN+rVV10", "starting_structure": "a calculated one from the Open Quantum Materials Database"}, "ground_state": {"method": "r²SCAN+rVV10", "program": "our DFT code", "energy_above_hull_meV_per_atom": 238, "magnetic_order": "antiferromagnetic"}, "notes_on_the_results": {"notes": ["What a shell has below the lowest energy that is counted, as in the 2s bands of N, O and F, is left out, so its count can be short. That limit may run through a band here, so the marks and centres of H 1s and O 2p may depend on it.", "The remaining notes are on the crystal's structure and ground state.", "The ground state's band edges weren't searched for again with spin–orbit coupling, so its gap with that may be too wide."]}, "run_times": {"this_property": ["Our DFT code, r²SCAN+rVV10 single point with density of states (88 atoms, 36 k-points, 216-point k-mesh for the density of states, spin-polarised): 9.2 min on 32 vCPUs (AMD EPYC)."]}}